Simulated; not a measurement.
{"formula": "FeRh4Cu", "space_group": "P4/mmm", "property": "Bader charges", "method": {"name": "r²SCAN, with Bader's analysis of the density", "program": "our DFT code", "known_error": "In our tests on over 100 crystals, our DFT code's and VASP's mean charges of an element differed by 0.01 e in the median, and by about 0.3 e at most, in perchlorates, where our DFT code's match a calculation with all the electrons."}, "notes": ["Sites are numbered by element in the order of the structure's list, and are given only where an element's atoms differ by 0.05 e or more.", "A Bader charge is not an oxidation state: in a salt it's usually smaller, and in an alloy it also counts how the atoms share the space.", "Our own script averages the atoms' charges, and gives any maximum of the density on a bond between two like atoms of a non-metal or metalloid to those atoms.", "Electrons between the atoms, as in an electride, count as an atom's unless the density has a maximum there.", "The remaining notes are on the crystal's structure and ground state.", "r²SCAN puts the magnetic metals Cr, Fe and Co too low in energy beside many of their compounds, so one that has been made can seem unstable, most of all where that element is among its competing phases.", "r²SCAN can give a metal moments that are too large, or that the real one lacks, and can choose the wrong order."], "structure": {"cell": {"a": 2.7, "c": 10.848}, "sites": [["Fe", "1a", 0, 0, 0], ["Rh", "2g", 0, 0, 0.3363], ["Rh", "2h", 0.5, 0.5, 0.1625], ["Cu", "1d", 0.5, 0.5, 0.5]], "relaxed_in": "r²SCAN", "starting_structure": "a calculated one from the Alexandria database"}, "values": {"mean_charges_e": {"Fe": 0.6, "Rh": -0.2, "Cu": 0.19}, "charges_of_unlike_sites_e": {"Rh1": -0.11, "Rh2": -0.29}, "mean_basin_volumes_Å3": {"Fe": 10.2, "Rh": 14.6, "Cu": 10.7}}, "ground_state": {"method": "r²SCAN", "program": "our DFT code", "energy_above_hull_meV_per_atom": 101, "magnetic_order": "antiferromagnetic"}, "run_times": {"this_property": ["Our DFT code, r²SCAN single point with Bader charges (12 atoms, 784 k-points, spin-polarised): 59 s on 16 vCPUs (Intel Xeon)."]}}